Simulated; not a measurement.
{"formula": "Dy5C2Br9", "space_group": "P2_1/c", "property": "orbital make-up of the electronic states", "method": {"name": "r²SCAN+rVV10, with Löwdin's projections of the states", "program": "our DFT code", "known_error": "In our tests on 61 crystals, our DFT code and VASP agreed within 0.05 eV on a centre and 1 point on a share nine times in ten, but another choice of orbitals often changes a share by 10 to 60% of itself, and typically moves a centre by 0.1 eV, or by 0.3 for an early metal's d and 0.7 for a metal's p."}, "notes": ["Our DFT code projects the states on free atoms' orbitals, made orthogonal by Löwdin's method, and our own script averages over energy, so counts and shares are approximate.", "A shell's centre is the mean energy of the middle 80% of its filled states, over all its element's atoms, and its marks are the means around their 10% and 90% points. Its count includes its share of the bonds, so a formally empty shell has one too.", "Energies are from the valence-band top, and states are counted down to −17 eV. A shell may have gaps between its marks, so its centre is a mean and needn't be a level. Weight in a distant band can pull a mark far out, and the centre too.", "The shares of the highest filled and the lowest empty state are means over any states that are degenerate with them. Those within 0.3 eV can differ, since a flatter band nearby can outweigh that state.", "The rest of the states lies in shells that aren't named, such as most elements' outer s, or in no orbital, as between the atoms. Most metals' empty p shells aren't projected on, so their neighbours' counts and shares take in part of that weight.", "The d shell of Dy is wide enough to take in part of the neighbours' states, so its weight in the filled states can be too high.", "These states are calculated without spin–orbit coupling, which would split Br 4p.", "The remaining notes are on the crystal's structure and ground state.", "Dy is calculated as trivalent, with its 4f electrons held in the core, so their moment and levels are left out. Its PAW file is pslibrary's, regenerated with an added f projector that was set by agreement with VASP.", "Dy is really divalent in salts such as its diiodide, but is held trivalent here. So this crystal may really lie above a mixture that holds Dy²⁺."], "caution": "The crystal's structure or ground state is in some doubt; see the notes after the results.", "structure": {"cell": {"a": 9.702, "b": 16.26, "c": 13.202, "beta": 121.04}, "sites": [["Dy", "4e", -0.0005, 0.0557, 0.2628], ["Dy", "4e", 0.0106, 0.6635, 0.7228], ["Dy", "4e", 0.165, 0.0437, 0.037], ["Dy", "4e", 0.2225, 0.6858, 0.5548], ["Dy", "4e", 0.3655, 0.5572, 0.8137], ["C", "4e", 0.072, 0.5303, 0.67], ["C", "4e", 0.1304, 0.5885, 0.6196], ["Br", "4e", 0.0856, 0.1975, 0.1692], ["Br", "4e", 0.0954, 0.0695, 0.6487], ["Br", "4e", 0.1039, 0.6914, 0.1414], ["Br", "4e", 0.2904, 0.1777, 0.9682], ["Br", "4e", 0.3104, 0.6829, 0.9403], ["Br", "4e", 0.3133, 0.5659, 0.4434], ["Br", "4e", 0.3156, 0.0592, 0.4603], ["Br", "4e", 0.4786, 0.0672, 0.2398], ["Br", "4e", 0.4809, 0.1814, 0.7446]], "relaxed_in": "r²SCAN+rVV10", "starting_structure": "a measured one from the Crystallography Open Database"}, "values": {"filled_shells": {"Dy 5d": {"electrons_per_atom": 1.9, "centre_eV": null, "lower_mark_eV": null, "upper_mark_eV": -0.3}, "C 2p": {"electrons_per_atom": 3.2, "centre_eV": null, "lower_mark_eV": null, "upper_mark_eV": -0.3}, "Br 4p": {"electrons_per_atom": 5.3, "centre_eV": -3.7, "lower_mark_eV": -4.9, "upper_mark_eV": -2.6}}, "shares_within_0.3_eV_of_the_valence_band_top_percent": {"Dy 5d": 54, "C 2p": 37, "Br 4p": 7, "the rest": 2}, "shares_within_0.3_eV_of_the_conduction_band_bottom_percent": {"Dy 5d": 90, "Br 4p": 4, "C 2p": 3, "the rest": 3}, "shares_of_the_highest_filled_state_percent": {"Dy 5d": 51, "C 2p": 39, "Br 4p": 7, "the rest": 3}, "shares_of_the_lowest_empty_state_percent": {"Dy 5d": 90, "Br 4p": 4, "C 2p": 3, "the rest": 3}}, "ground_state": {"method": "r²SCAN+rVV10", "program": "our DFT code", "energy_above_hull_meV_per_atom": 0, "magnetic_order_without_4f_moments": "none"}, "notes_on_the_results": {"notes": ["Part of Dy 5d lies far down, among the s bands, which pull its lower mark down to −12.4 eV, and can pull its centre too, which comes out at −3.89 eV, so neither is given as a value.", "Part of C 2p lies far down, among the s bands, which pull its lower mark down to −8.0 eV, and can pull its centre too, which comes out at −3.34 eV, so neither is given as a value.", "The remaining notes are on the crystal's structure and ground state.", "At its size, the gap in r²SCAN+rVV10 is typically 20 to 40% too narrow, by our tests, and can be under half the real one."]}, "run_times": {"this_property": ["Our DFT code, r²SCAN+rVV10 single point with density of states (64 atoms, 3×3×3 k-mesh, 120-point k-mesh for the density of states): 16 min on 16 vCPUs (Intel Xeon)."]}}